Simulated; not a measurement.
{"material": "amorphous Sn₁O₁.₇₁N₀.₁₉ on 4H-SiC", "family": "amorphous insulators on GaN and silicon carbide", "design": {"channel": "4H-SiC", "host": "Sn", "guest": null, "share": 0.5, "nitrogen": 0.1}, "method": "Our DFT code. PAW at 500 eV. The learned potential PET-MAD quenches ten periodic stacks of the insulator and the channel, and six cells of the glass alone, and r²SCAN then relaxes them, the stacks for up to about eight steps. The stacks line up the two sides' potentials. The glass's edges are medians over its cells, from PBE0 with 1/ε∞ of exact exchange, in a snapshot of PET-MAD's zero-point and 300 K vibrations, and the channel's from HSE06 with spin–orbit coupling. By our own rule, each edge of the glass lies beyond a tail of a few levels. VASP's r²SCAN gives ε∞, the channel's lattice and its spin–orbit shift.", "check_against_measurements": {"summary": "Barriers for holes were compared with 18 photoemission values from three groups, mostly of simple oxides on GaN. A change of insulator within one group's values was 0.63 eV off, against 1.03 eV for predicting no change, but among the metal oxides alone it was hardly better than predicting no change. Barriers for electrons failed the same check (1.6 eV off, no better than no change), and oxynitrides, the interface's own dipole and the other properties are unchecked.", "properties": {"barrier for holes": {"bar": "missed, with an error in a change of 0.63 eV, where 0.5 was allowed and predicting no change gives 1.03", "least_change_taken_as_resolved": "0.65 eV"}}, "failed": {"barrier for electrons": "an error in a change of 1.63 eV, against a bar of 0.50 and 1.60 for predicting no change"}}, "known_limit": "Against 12 measured cases on GaN and SiC, ten of this method's conduction edges were within about 0.8 eV, as often high as low. MgO's was about 3 eV too low, and that of an oxide of Al and Ti 1.5 eV too high. So a change in the barrier for electrons between insulators was no better than predicting none.", "no_result": "Only 3 of the 6 cells of the glass could be calculated.", "run_times": ["r²SCAN and HSE06 on the channel's crystal in our DFT code (8 atoms): 8 s on 16 vCPUs (Intel Xeon).", "melt, quench and vibrations of the glass with PET-MAD, 6 runs (113 atoms): 1,164 to 2,825 s each on 4 vCPUs (AMD EPYC, Intel Xeon).", "r²SCAN relaxation of the glass in our DFT code, 6 runs (113 atoms): 179 to 975 s each on 16 vCPUs (AMD EPYC, Intel Xeon).", "levels of the glass in our DFT code, once with HSE06 and twice with dielectric-dependent PBE0, 3 runs (113 atoms): 473 to 749 s each on 16 vCPUs (Intel Xeon).", "melt and quench of the insulator on the channel with PET-MAD, 10 runs (284 atoms): 639 to 1,176 s each on 16 vCPUs (AMD EPYC, Intel Xeon).", "r²SCAN relaxation of the stack in our DFT code, 10 runs (380 atoms): 258 to 934 s each on 16 vCPUs (Intel Xeon)."]}